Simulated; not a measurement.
{"formula": "BaAgScTe2Se", "space_group": "Cmcm", "property": "dielectric response", "method": {"name": "r²SCAN perturbation theory for the field, and r²SCAN+rVV10 finite displacements for the vibrations, at 0 K", "program": "dft", "known_error": "In our tests against measurements, in r²SCAN, electronic permittivities over 5, in transition metals' compounds, were typically 16% too high (12 crystals)."}, "notes": ["In our tests on crystals that have gaps under 1.5 eV and no Pb or Bi, the electronic permittivity was up to 40% off.", "The indices and the reflectance, at normal incidence, hold well below the gap and above the vibrations, and the polarisability is by Clausius and Mossotti's relation. A single permittivity is a mean over directions, and the single index and the reflectance follow from the mean electronic permittivity. The principal indices are listed lowest first, and the birefringence is their spread.", "Tensors have x along a and y in the plane of a and b, and a Born tensor is that of the atom at its site's listed position, with a row for each direction of the field.", "The listed frequencies are harmonic, at Γ and transverse, with each degenerate set given once, and a negative one is imaginary. Stability away from Γ wasn't calculated.", "The values leave out spin–orbit coupling.", "The remaining notes are on the crystal's structure and ground state.", "r²SCAN+rVV10 puts Cu's and Ag's filled d levels too high, so such a compound's gap is typically 0.6 to 1.1 eV too narrow, and can close.", "With spin–orbit coupling a gap in r²SCAN+rVV10 is usually too narrow, so it needn't be nearer the real one than the gap without."], "caution": "Some of these results are doubtful; see the notes after them.", "structure": {"cell": {"a": 4.347, "b": 14.564, "c": 10.768}, "sites": [["Ag", "4c", 0, 0.472, 0.25], ["Ba", "4c", 0, 0.7425, 0.25], ["Sc", "4a", 0, 0, 0], ["Te", "8f", 0, 0.3635, 0.0432], ["Se", "4c", 0, 0.0722, 0.25]], "relaxed_in": "r²SCAN+rVV10", "starting_structure": "a calculated one from the Open Quantum Materials Database"}, "values": {"static_permittivity": null, "electronic_permittivity": 8.82, "ionic_permittivity": null, "refractive_index": 2.97, "principal_refractive_indices": [2.836, 2.986, 3.083], "birefringence": 0.247, "reflectance_below_the_gap": 0.246, "electronic_polarisability_Å3_per_formula_unit": 29.4, "static_permittivity_tensor": null, "electronic_permittivity_tensor": [[9.5, 0, 0], [0, 8.04, 0], [0, 0, 8.92]], "born_charges_e": [{"site": "Ag", "mean": 0.57, "tensor": [[0.7, 0, 0], [0, 0.47, 0], [0, 0, 0.55]]}, {"site": "Ba", "mean": 2.95, "tensor": [[2.43, 0, 0], [0, 3.62, 0], [0, 0, 2.79]]}, {"site": "Sc", "mean": 4.01, "tensor": [[5.06, 0, 0], [0, 2.51, -0.1], [0, 0.29, 4.45]]}, {"site": "Te", "mean": -2.47, "tensor": [[-3.04, 0, 0], [0, -2.28, 0.19], [0, 0.31, -2.08]]}, {"site": "Se", "mean": -2.59, "tensor": [[-2.1, 0, 0], [0, -2.05, 0], [0, 0, -3.62]]}], "infrared_active_frequencies_cm-1": [-14, 48, 60, 77, 81, 81, 89, 96, 129, 143, 149, 154, 172, 182, 208, 219], "permittivity_that_each_adds": null, "other_optical_frequencies_cm-1": [43, 51, 56, 58, 62, 73, 87, 90, 97, 98, 118, 132, 143, 147, 156, 157, 179], "highest_polar_longitudinal_frequency_cm-1": 237}, "ground_state": {"method": "r²SCAN+rVV10", "program": "dft", "energy_above_hull_meV_per_atom": 46, "magnetic_order": "none"}, "notes_on_the_results": {"notes": ["The least direct gap is only 1.05 eV in r²SCAN+rVV10, whose gaps are usually too narrow, so the electronic permittivity and the figures that grow with it may be too large. In our tests r²SCAN's ε∞ was 7% above measurement in GaAs, but 29% in Cu₂O, whose band edge has d states.", "The static permittivity is too unsure to count as a result. A polar vibration, at 14i cm⁻¹, is too near zero to tell whether the crystal would distort, since for such a vibration a real frequency under 20 cm⁻¹ can't be told from an imaginary one. From the electrons and the real vibrations alone, the static permittivity would be 21.1 along a, 15.2 along b and 23.4 along c, with a mean of 19.9. That leaves out a polar vibration that came out imaginary or at zero, so a real crystal's value may be far higher for a field along that vibration's dipole.", "The lowest optical vibration's kinetic energy is 69% Sc and 20% Te, and the highest one's 87% Sc.", "The structure's symmetry forbids piezoelectricity."]}, "run_times": {"this_property": ["r²SCAN+rVV10 finite-difference Γ-point phonons with their ground state, 2 runs (12 atoms): 1.7 min (80 k-points) and 5.2 min (288 k-points) on 16 vCPUs (AMD EPYC).", "r²SCAN DFPT permittivity and Born charges with their ground state (12 atoms, 80 k-points, 675-point k-mesh for the density and further k-points of its own for the field's response): 3.0 min on 16 vCPUs (AMD EPYC).", "Together these used 2.6 vCPU-hours."]}}